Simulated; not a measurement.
{"reaction": "ZnMe(hfac) → ZnMe + hfac", "what": "Loss of hfac from (hexafluoroacetylacetonato)(methyl)zinc as a radical, in the gas", "ligands": {"Me": "methyl", "hfac": "hexafluoroacetylacetonato"}, "about": "Each species is calculated as one uncharged molecule in vacuum, in its lowest form found, whatever its form in a real solid, liquid or vapour. Molecules are chosen to fill series, and some have never been made.", "series": ["Loss of X from ZnMeX as a radical, in the gas", "Loss of hfac from Zn(hfac)Z as a radical, in the gas"], "method": {"program": "The DFT code, in Gaussian basis sets, with all electrons and scalar relativity (X2C).", "structures": "Shapes, conformers and spins were searched with the learned potential OrbMol-v2. The lowest few of each spin were then relaxed in PBE0-D3(BJ), which also gave the harmonic vibrations. That used x2c-TZVPPall on C and H, and the energies' basis on other atoms.", "energies": "Single points on those structures, each with a search for lower electronic states, in x2c-TZVPPall (quadruple zeta from K on) with added diffuse functions, and with no counterpoise correction. Open shells are unrestricted, and so is a singlet where that lowers it. Each species has the spin that is lowest in ωB97M-V, which is the main method. ωB97M(2) is a double hybrid.", "CCSD(T)": "On restricted Hartree–Fock orbitals, in x2c-TZVPPall, plus MP2's change on going to x2c-QZVPPall with added diffuse functions. Hf to Hg instead have cc-pwCVTZ-PP and cc-pwCVQZ-PP, with core potentials. The valence is correlated, with any shells just under it, and the rest is frozen. It isn't extrapolated to a complete basis.", "thermal_terms": "An ideal gas at 1 bar, of rigid rotors with PBE0-D3(BJ)'s unscaled harmonic vibrations. The entropy of modes under about 100 cm⁻¹ is damped by Grimme's formula. Only one conformer counts, so entropies and free energies of floppy molecules are rough. All the methods share these terms, and the spin–orbit shift.", "charges_and_bond_orders": "Intrinsic charges and spin populations come from the DFT code's own form of intrinsic atomic orbitals, and bond orders are Wiberg–Mayer indices in similar orbitals.", "spin_orbit_coupling": "Only degenerate radicals' first-order lowering is counted, from their PBE0 orbitals, or for a free atom from the DFT code's built-in PBE atom."}, "check_against_measurements": "This reaction counts as unchecked, as the check had too few cases like it. On 36 measured main-group bond enthalpies (nearly all to H, halogens or alkyls, and none of them to Ga or In), ωB97M-V is off by a mean of 10 kJ/mol (3.1%), and passes the marks that were set beforehand.", "check_of_the_search": "Of 139 random reactions that were searched again, with 2.5 times the effort and other random starts, 0 of 263 species and 2 of 32 saddles came out over 4 kJ/mol lower. The largest fall in a barrier was 41 kJ/mol (13%). The reaction enthalpies moved by a mean of 0.1 kJ/mol (0.04%). That leaves out 1 whose repeat hadn't ended.", "products_less_reactants": {"enthalpy_at_298_K_kJ_per_mol": {"ωB97M-V": 432.3, "PBE0-D3(BJ)": 423.4, "r²SCAN-D4": 426.8, "ωB97M(2)": 440.1, "CCSD(T)": 448.9}, "agreement": "The 5 values agree on its sign. They span 25 kJ/mol, or 6% of ωB97M-V's.", "its_parts_kJ_per_mol": {"ωB97M-V electronic energy": 444.8, "spin–orbit shift": 0.0, "PBE0-D3(BJ) zero-point energy": -13.3, "heating to 298 K": 0.8}, "PBE0-D3(BJ)_entropy_at_298_K_J_per_mol_K": 179, "ωB97M-V_Gibbs_energy_at_1_bar_kJ_per_mol": {"298 K": 379, "500 K": 340, "700 K": 301}, "D3(BJ)_dispersion's_part_of_PBE0's_value_kJ_per_mol": 7.8}, "the_broken_bond_in_PBE0-D3(BJ)": {"ligand": "hfac", "binds": "by 2 of its 2 possible donor atoms", "distances_Å": {"Zn–O": [1.97, 1.972]}, "sum_of_those_bonds'_orders": 0.34, "ligand's_intrinsic_charge_e": -0.81, "ligand's_Bader_charge_e": -0.73, "electronic_energy_to_part_the_unrelaxed_fragments_kJ_per_mol": 471, "their_relaxation_afterwards_kJ_per_mol": {"the rest": -4, "the ligand": -32}}, "ceilings_on_the_rate": {"method": "A rough ceiling, as no path was searched: the equilibrium constant, times the rate at which the two products would rejoin if every collision of hard spheres 5 Å across did so, and at most kT/h. A barrier to rejoining, a change of spin or the need to line up makes the real rate lower, perhaps by powers of ten. It's the forward rate alone, in the high-pressure limit, so a small molecule at a reactor's pressure can be far slower, and a surface far faster. The rates aren't checked against measurements, and an error of 10 kJ/mol changes one 8-fold at 300 °C. The methods share their entropies, whose error can be tenfold too, and isn't in the spread.", "200 °C": {"log10_of_the_rate_per_s": {"ωB97M-V": -28.4, "PBE0-D3(BJ)": -27.4, "r²SCAN-D4": -27.8, "ωB97M(2)": -29.3, "CCSD(T)": -30.2}, "spread_across_methods_in_powers_of_ten": 2.8, "in_ωB97M-V": {"set_by": "the products' parting", "ΔH_kJ_per_mol": 431, "log10_of_the_prefactor_of_exp(−ΔH/RT)_per_s": 19.2}}, "300 °C": {"log10_of_the_rate_per_s": {"ωB97M-V": -20.0, "PBE0-D3(BJ)": -19.2, "r²SCAN-D4": -19.5, "ωB97M(2)": -20.8, "CCSD(T)": -21.6}, "spread_across_methods_in_powers_of_ten": 2.3, "in_ωB97M-V": {"set_by": "the products' parting", "ΔH_kJ_per_mol": 430, "log10_of_the_prefactor_of_exp(−ΔH/RT)_per_s": 19.2}}, "400 °C": {"log10_of_the_rate_per_s": {"ωB97M-V": -14.2, "PBE0-D3(BJ)": -13.5, "r²SCAN-D4": -13.7, "ωB97M(2)": -14.8, "CCSD(T)": -15.4}, "spread_across_methods_in_powers_of_ten": 2.0, "in_ωB97M-V": {"set_by": "the products' parting", "ΔH_kJ_per_mol": 429, "log10_of_the_prefactor_of_exp(−ΔH/RT)_per_s": 19.1}}}, "species": [{"species": "ZnMe(hfac)", "name": "(hexafluoroacetylacetonato)(methyl)zinc", "formula": "C6H4F6O2Zn", "spin": "singlet", "starts_relaxed": {"by the learned potential": 24, "by DFT, until clearly higher": 2}, "in_PBE0-D3(BJ)": {"bonds_to_the_centre": [{"ligand": "Me", "count": 1, "distances_Å": {"Zn–C": 1.922}, "bond_order": 0.69, "relaxed_force_constant_N_per_m": 234, "ligand's_intrinsic_charge_e": -0.53}, {"ligand": "hfac", "count": 1, "binds": "by 2 of its 2 possible donor atoms", "distances_Å": {"Zn–O": [1.97, 1.972]}, "sum_of_those_bonds'_orders": 0.34, "ligand's_intrinsic_charge_e": -0.81}], "angles_degrees": {"C–Zn–O": [135], "O–Zn–O": [91]}, "centre's_charge_e": {"intrinsic": 1.33, "Bader": 1.08}, "dipole_moment_D": 0.31, "highest_filled_level_eV": -8.22, "orbital_gap_eV": 5.26, "zero_point_energy_kJ_per_mol": 270.1, "entropy_at_298_K_J_per_mol_K": 536, "strongest_harmonic_infrared_bands_[cm⁻¹,km/mol]": [[1202, 501], [1241, 504], [1280, 478], [1529, 305], [1708, 462]], "atoms_Å": "Zn 0.000 0.000 0.000; C 1.380 0.082 1.335; H 1.219 -0.685 2.094; H 1.373 1.054 1.830; H 2.363 -0.076 0.890; F -4.101 2.135 -0.405; C -4.112 0.848 -0.745; F -4.918 0.707 -1.798; F -4.630 0.153 0.266; C -2.678 0.369 -1.030; O -1.908 0.496 -0.050; C -2.381 -0.139 -2.291; C -1.103 -0.588 -2.608; C -0.841 -1.137 -4.021; F 0.107 -0.419 -4.620; F -1.929 -1.107 -4.791; F -0.424 -2.400 -3.946; O -0.089 -0.609 -1.872; H -3.156 -0.186 -3.037"}}, {"species": "ZnMe", "name": "methylzinc", "formula": "CH3Zn", "spin": "doublet", "⟨S²⟩_in_ωB97M-V": 0.756, "starts_relaxed": {"by the learned potential": 16, "by DFT, until clearly higher": 3}, "in_PBE0-D3(BJ)": {"bonds_to_the_centre": [{"ligand": "Me", "count": 1, "distances_Å": {"Zn–C": 2.005}, "bond_order": 0.64, "relaxed_force_constant_N_per_m": 138, "ligand's_intrinsic_charge_e": -0.57}], "centre's_charge_e": {"intrinsic": 0.57, "Bader": 0.32}, "centre's_intrinsic_spin_population": 0.57, "dipole_moment_D": 0.25, "highest_filled_level_eV": -5.12, "orbital_gap_eV": 2.98, "zero_point_energy_kJ_per_mol": 89.6, "entropy_at_298_K_J_per_mol_K": 254, "strongest_harmonic_infrared_bands_[cm⁻¹,km/mol]": [[452, 9], [1099, 5], [1432, 8], [3048, 14], [3156, 14]], "atoms_Å": "Zn 0.000 0.000 0.000; C -0.576 1.167 -1.526; H -1.552 1.592 -1.293; H -0.636 0.559 -2.429; H 0.159 1.962 -1.656"}}, {"species": "hfac", "name": "the neutral radical of the hexafluoroacetylacetonato ligand", "formula": "C5HF6O2", "smiles": "[O]C(=CC(=O)C(F)(F)F)C(F)(F)F", "spin": "doublet", "⟨S²⟩_in_ωB97M-V": 0.775}], "run_times": ["search over shapes, conformers and spins, with the learned potential OrbMol-v2, 3 runs (5 to 19 atoms): 18 to 67 s each on 4 vCPUs (AMD EPYC).", "PBE0-D3(BJ) relaxations and vibrations, in the DFT code, 2 runs (14 to 19 atoms): 222 to 625 s each on 8 vCPUs (AMD EPYC).", "single points in four functionals, with PBE0's charges and bond orders, in the DFT code, 2 runs (14 to 19 atoms): 73 to 203 s each on 8 vCPUs (AMD EPYC).", "PBE0-D3(BJ) relaxations and vibrations, in the DFT code (5 atoms): 45 s on 4 vCPUs (AMD EPYC).", "single points in four functionals, with PBE0's charges and bond orders, in the DFT code (5 atoms): 32 s on 4 vCPUs (AMD EPYC).", "CCSD(T) in a triple-zeta basis, and MP2 in a quadruple-zeta one, in the DFT code (19 atoms): 37 s on one H200.", "CCSD(T) in a triple-zeta basis, and MP2 in a quadruple-zeta one, in the DFT code (5 atoms): 20 s on 4 vCPUs (AMD EPYC).", "CCSD(T) in a triple-zeta basis, and MP2 in a quadruple-zeta one, in the DFT code (14 atoms): 47 s on one H100.", "PBE0-D3(BJ) single points of the two unrelaxed fragments, in the DFT code (14 atoms): 27 s on 8 vCPUs (AMD EPYC)."]}